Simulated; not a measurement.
{"formula": "Ba2YbTaO6", "space_group": "Fm-3m", "property": "relaxed structure and ground state", "method": {"name": "B3LYP", "program": "dft", "in_general": "The crystal is relaxed with density functional theory in a plane-wave PAW code, using B3LYP, a hybrid functional that was fitted to molecules, with a fifth of exact exchange, with spin. DFT starts from a learned potential's guess (PET-MAD or PET-OMat) where that lies near the starting structure, and from the starting structure too where the guess goes far. A few collinear magnetic orders are tried wherever a moment survives, and the relaxation keeps the starting symmetry unless such an order lowers it. All this is at 0 K, for perfectly ordered crystals, without zero-point energy, spin–orbit coupling, a Hubbard U or long-range dispersion forces. Here r²SCAN relaxes each crystal first and searches its magnetic orders. B3LYP then relaxes it again on a coarser k-mesh, and its energy is corrected to the usual mesh by the change that r²SCAN shows between the two. In HSE06, where we tested it, that leaves an error of about 2 meV per atom in an insulator, and up to 20 in a metal. Where both functionals give a crystal no moments and a gap of over 0.15 eV, and r²SCAN shows that the coarser mesh displaces its structure, that is corrected in the same way."}, "notes": ["Yb's 4f electrons are in the valence. Functionals often place such levels poorly, and we haven't tested B3LYP on them."], "values": {"volume_Å3_per_atom": 15.22, "density_g_per_cm3": 7.91, "formation_energy_eV_per_atom": -3.386, "band_gap_eV": 4.35, "least_direct_gap_eV": 4.46, "magnetic_order": "ferromagnetic", "net_spin_moment_μB_per_formula_unit": 1.0, "largest_atomic_spin_moment_μB": 0.98}, "structure": {"cell": {"a": 8.475}, "sites": [["Ba", "8c", 0.25, 0.25, 0.25], ["Yb", "4a", 0, 0, 0], ["Ta", "4b", 0.5, 0.5, 0.5], ["O", "24e", 0.2632, 0, 0]], "relaxed_in": "B3LYP", "starting_structure": "a measured one from the Crystallography Open Database", "before_relaxation": {"space_group": "Fm-3m", "cell": {"a": 8.39}, "sites": [["Ba", "8c", 0.25, 0.25, 0.25], ["Yb", "4a", 0, 0, 0], ["Ta", "4b", 0.5, 0.5, 0.5], ["O", "24e", 0.263, 0, 0]]}}, "measured": ["Measured at an unlisted temperature: a = 8.390 Å (Taira and Hinatsu, Journal of Solid State Chemistry 150, 31, 2000; COD 1522005). The relaxed volume is 3.1% larger. In the measured cell, the relaxed fractional coordinates put every atom within 0.01 Å of its measured place."], "notes_on_the_results": {"notes": ["Relaxed Ba₂YbTaO₆: space group Fm-3m, 10 atoms in the primitive cell, 15.22 Å³ per atom, 7.91 g/cm³", "Neighbours: Ba has 12 O at 3.00 Å [BaO₁₂ cuboctahedron]. Yb has 6 O at 2.23 Å [YbO₆ octahedron]. Ta has 6 O at 2.01 Å [TaO₆ octahedron]. O has 1 Ta at 2.01 Å, 1 Yb at 2.23 Å and 4 Ba at 3.00 Å. The shortest Ba–Yb distance is 3.67 Å and Ba–Ta 3.67 Å.", "Formation energy: −3.386 eV per atom, from bcc Ba (space group Im-3m), fcc Yb (space group Fm-3m), bcc Ta (space group Im-3m) and O₂ molecules.", "Magnetism: undecided, since B3LYP can't rank its best parallel and opposed orders. The results here are for the one that is ferromagnetic, with a net moment of 1.00 μB per formula unit (μ₀M = 0.077 T). The moments within atomic spheres, whose radii are about 0.4 of each atom's shortest bond and so grow with it, are Yb 0.98 μB. r²SCAN searched the magnetic orders from 11 collinear starts, and its best with opposed spins was then relaxed in B3LYP, as were parallel spins. In B3LYP it lies 0.1 meV per Yb below them, which is too little to rank them. The hybrid's coarser k-mesh shifts r²SCAN's own difference between the two by 280 meV per Yb, and may shift the hybrid's by much of that. So that difference isn't given as the energy between orders. In r²SCAN itself, the best order with opposed spins lies 1.1 meV per Yb above parallel spins.", "r²SCAN had relaxed the crystal to 14.81 Å³ per atom.", "Band gap (B3LYP): 4.35 eV, indirect, from Γ to L. Both edges belong to the minority spin. The least direct gap within one spin is 4.46 eV, at a point near k = (0.26, 0.04, 0.04). On this structure r²SCAN's gap is 0.84 eV, and its least direct gap within one spin is 1.02 eV. Here k is in the reciprocal axes of the conventional cell."]}, "run_times": {"this_calculation": ["r²SCAN single point, 17 runs: from 4 s (10 atoms, 5×5×5 k-mesh, light settings) to 4.8 min (20 atoms, 32 k-points, spin-polarised) on 4 vCPUs (Intel Xeon), summing to 14 min.", "r²SCAN single point, 5 runs (20 atoms, spin-polarised): from 16 s (64 k-points, light settings) to 2.3 min (147 k-points) on 16 vCPUs, summing to 6.1 min.", "r²SCAN relaxation, 3 runs (spin-polarised): from 27 s (10 atoms, 7×7×7 k-mesh, 6 steps) to 83 s (20 atoms, 150 k-points, 6 steps) on 16 vCPUs, summing to 2.5 min.", "B3LYP single point, 5 runs (spin-polarised): from 76 s (10 atoms, 4×4×4 k-mesh) to 6.3 min (20 atoms, 32 k-points) on 16 vCPUs, summing to 18 min.", "PBEsol+U single point, 3 runs (spin-polarised): from 20 s (10 atoms, 16 k-points) to 5.7 min (20 atoms, 15 k-points) on 4 vCPUs (Intel Xeon), summing to 6.5 min.", "B3LYP relaxation, 2 runs (spin-polarised): 2.7 min (10 atoms, 4×4×4 k-mesh, 5 steps) and 22 min (20 atoms, 32 k-points, 7 steps) on 16 vCPUs (AMD EPYC).", "r²SCAN single point with band energies, 2 runs (10 atoms, 7×7×7 k-mesh, spin-polarised): 15 s (bands at 24 k-points) and 17 s (bands at 102 k-points) on 16 vCPUs (AMD EPYC).", "B3LYP single point with band energies (10 atoms, 4×4×4 k-mesh, bands at 1 k-point, spin-polarised): 1.7 min on 16 vCPUs (AMD EPYC).", "Together these used 16 vCPU-hours."]}}